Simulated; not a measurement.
{"formula": "V(CO3)2", "space_group": "P2_1/c", "property": "effective masses", "method": {"name": "r²SCAN+U without spin–orbit coupling or phonons, as the bare bands' conductivity masses, averaged over each edge's carriers at 300 K", "program": "The DFT code and BoltzTraP2 26.3.1"}, "notes": ["A carrier's mass is the harmonic mean over directions.", "The distance to the next band is the least at one k-point, among the states within 0.1 eV of the edge.", "A density-of-states mass is that of one band with both spins which would hold as many carriers.", "The moments are held in their order, which a real crystal may have lost at 300 K. Another order, even of nearly the same energy, can halve or double a heavy mass.", "These masses can depend strongly on the U, and with the same U two codes differed by a quarter in one of our tests. Real carriers in such a crystal may hop as small polarons, which are left out.", "Coordinates of k are in the reciprocal axes of the conventional cell.", "The remaining notes are on the crystal's structure and ground state.", "r²SCAN+U can choose the wrong magnetic order, or give one to a crystal that really has none.", "A U can give moments to a compound with one d electron that really has none, as it does the metal SrVO₃, and VO₂, whose ions really pair."], "caution": "Some of these results are doubtful; see the notes after them.", "values": {"electron_mass_mₑ": 2.8, "electron_masses_by_direction_mₑ": {"at 25° from the normal to the bc plane": 1.9, "at 6° from [10−1]": 3.1, "along b": 4.5}, "electron_density_of_states_mass_mₑ": 1.8, "effective_density_of_conduction_states_at_300_K_per_cm3": 6.1e+19, "conduction_bottom_at": "Γ", "distance_to_the_next_conduction_band_of_its_spin_eV": 0.0, "distance_to_the_conduction_bottom_of_the_other_spin_eV": 0.7, "hole_mass_mₑ": 5.5, "hole_masses_by_direction_mₑ": {"at 10° from [10−1]": 3.1, "at 29° from the normal to the bc plane": 8.8, "along b": 8.8}, "hole_density_of_states_mass_mₑ": 5.2, "effective_density_of_valence_states_at_300_K_per_cm3": 3e+20, "valence_top_at": "near k = (0.2, 0, 0.3)", "distance_to_the_next_valence_band_of_its_spin_eV": 0.01, "distance_to_the_valence_top_of_the_other_spin_eV": 0.68}, "structure": {"cell": {"a": 4.556, "b": 5.454, "c": 9.163, "beta": 120.24}, "sites": [["V", "2a", 0, 0, 0], ["C", "4e", 0.331, 0.2306, 0.8251], ["O", "4e", 0.0717, 0.1941, 0.8376], ["O", "4e", 0.3093, 0.2043, 0.1863], ["O", "4e", 0.3654, 0.7021, 0.5449]], "relaxed_in": "r²SCAN+U (U = 1 eV on V)", "starting_structure": "a calculated one from the Alexandria database"}, "ground_state": {"method": "r²SCAN+U", "program": "dft", "energy_above_hull_meV_per_atom": 53, "magnetic_order": "ferromagnetic"}, "notes_on_the_results": {"notes": ["The gap of these bands, 1.11 eV, is well under HSE06's, 2.60, but HSE06 can overstate the gaps of such compounds, so either may be the nearer."], "on_the_method": {"known_error": "We have no test on magnets or on bands as narrow as its holes', whose masses depend strongly on the functional and the U, and whose real carriers often hop as small polarons."}}, "run_times": {"this_property": ["r²SCAN+U single point with band energies, 6 runs (18 atoms, 192 k-points, spin-polarised): from 13 s (bands at 1 k-point) to 42 s (bands at 320 k-points) on 16 vCPUs (AMD EPYC), summing to 2.7 min.", "BoltzTraP2, band interpolation and Boltzmann transport (18 atoms, 6 bands, 605 irreducible k-points): 9 s on 4 vCPUs (AMD EPYC).", "Together these used 44 vCPU-minutes."]}}